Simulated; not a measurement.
{"formula": "CsYSe2", "space_group": "P6_3/mmc", "property": "band gap", "method": {"name": "HSE06, without phonons or spin–orbit coupling, but for the values that name the coupling", "program": "dft", "known_error": "In our tests on 150 semiconductors to which it gave 1 to 4 eV, HSE06 missed the measured gap by 0.3 eV on average, and was up to about 1 eV too narrow in ionic ones."}, "notes": ["The change that spin–orbit coupling makes to the gap is from HSE06 made self-consistent with it.", "In our tests on 16 gaps under 4 eV, HSE06 with the coupling was 0.2 eV narrower than measured on average, and it can be 1 eV narrower in an ionic crystal."], "values": {"band_gap_eV": 2.7, "gap_type": "indirect", "valence_top_at": "Γ", "conduction_bottom_at": "M", "least_direct_gap_eV": 3.48, "least_direct_gap_at": "M", "band_gap_with_spin_orbit_eV": 2.55, "least_direct_gap_with_spin_orbit_eV": 3.37}, "structure": {"cell": {"a": 4.212, "c": 16.603}, "sites": [["Cs", "2c", "1/3", "2/3", 0.25], ["Y", "2a", 0, 0, 0], ["Se", "4f", "1/3", "2/3", 0.5937]], "relaxed_in": "r²SCAN+rVV10", "starting_structure": "a calculated one from the Alexandria database"}, "ground_state": {"method": "r²SCAN+rVV10", "program": "dft", "energy_above_hull_meV_per_atom": 0, "band_gap_eV": 2.21, "magnetic_order": "none"}, "run_times": {"this_property": ["HSE06 single point (8 atoms, 72 k-points): 23 s on 16 vCPUs (Intel Xeon).", "r²SCAN+SOC single point with band energies (8 atoms, 50 k-points, with a search for the band edges over many further k-points): 7 s on 16 vCPUs (Intel Xeon).", "HSE06 single point with band energies (8 atoms, 50 k-points, bands at 2 k-points): 26 s on 16 vCPUs (AMD EPYC).", "HSE06+SOC single point with band energies (8 atoms, 50 k-points, bands at 1 k-point): 1.9 min on 32 vCPUs (Intel Xeon).", "r²SCAN single point, 2 runs (8 atoms): 9 s (72 k-points) and 13 s (243 k-points) on 4 vCPUs (Intel Xeon).", "r²SCAN single point with band energies, 2 runs (8 atoms, 72 k-points): 10 s (bands at 8 k-points) and 18 s (bands at 47 k-points) on 4 vCPUs (Intel Xeon).", "Together these used 79 vCPU-minutes."]}}